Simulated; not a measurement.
{"material": "amorphous Sm₀.₇Mg₀.₃O₁.₃₅ on GaN", "family": "amorphous insulators on GaN and silicon carbide", "design": {"channel": "GaN", "host": "Sm", "guest": "Mg", "share": 0.3, "nitrogen": 0}, "what": "one periodic stack of amorphous Sm₀.₇Mg₀.₃O₁.₃₅ and GaN(0001), with two interfaces", "formula": "Ga120Mg14Sm32H18N120O71", "method": "Quenched from the melt with the learned potential PET-MAD, and partly relaxed in r²SCAN (our DFT code) with the channel's inner planes held. The barriers use this stack's line-up, HSE06 edges for the channel, and dielectric-dependent PBE0 edges for the vibrating glass. The channel is two mirrored halves, whose backs are capped with hydrogen and face each other across a gap.", "check_against_measurements": {"summary": "Barriers for holes were compared with 18 photoemission values from three groups, mostly of simple oxides on GaN. A change of insulator within one group's values was 0.63 eV off, against 1.03 eV for predicting no change, but among the metal oxides alone it was hardly better than predicting no change. Barriers for electrons failed the same check (1.6 eV off, no better than no change), and oxynitrides, the interface's own dipole and the other properties are unchecked.", "properties": {"barrier for holes": {"bar": "missed, with an error in a change of 0.63 eV, where 0.5 was allowed and predicting no change gives 1.03", "least_change_taken_as_resolved": "0.65 eV"}}, "failed": {"barrier for electrons": "an error in a change of 1.63 eV, against a bar of 0.50 and 1.60 for predicting no change"}}, "known_limit": "Against 12 measured cases on GaN and SiC, ten of this method's conduction edges were within about 0.8 eV, as often high as low. MgO's was about 3 eV too low, and that of an oxide of Al and Ti 1.5 eV too high. So a change in the barrier for electrons between insulators was no better than predicting none. Where our DFT code holds a lanthanide's 4f shell in the core, it uses pslibrary's PAW files with an added f projector. That projector was set by agreement with VASP, so a repeat in VASP isn't wholly independent.", "caveats": ["The learned potential treated Sm as Y. DFT has Sm with its 4f shell in the core, so the edges leave out any 4f levels.", "By our own rule, a cell is partly crystallised if its cations' strongest Bragg peak is over half a perfect crystal's. Glassy ones have 0.15 to 0.4 of it, and some lie between.", "The hybrid's gaps of these glasses can miss those of real films by about 2 eV either way. Silica's is 9.9 eV against a measured 8.9 (Afanas'ev and Stesmans, 2000), and MgO's barriers on GaN are 2.3 eV for holes and 0.1 for electrons, against a measured 1.2 and 2.8 (Supardan and colleagues, 2019)."], "quench_ps": 13.8, "partly_crystallised": false, "strongest_bragg_peak_of_the_cations": 0.231, "barriers_ev": {"electrons": 0.575, "holes": 1.592}, "r2scan_gap_at_one_k_point_ev": 2.217, "largest_force_left_ev_angstrom": 0.491, "structure_from_learned_potential": {"lattice_angstrom": [[9.567, 5.524, 0.0], [-9.567, 5.524, 0.0], [0.0, 0.0, 47.545]], "sites_fractional": [["Ga", 0.0059, 0.5059, 0.5912], ["Ga", 0.1676, 0.8387, 0.5911], ["Ga", 0.9997, 0.0043, 0.5905], ["Ga", 0.1709, 0.3346, 0.5913], ["Ga", 0.3365, 0.6702, 0.5901], ["Ga", 0.3356, 0.1694, 0.5885], ["Ga", 0.5055, 0.5019, 0.591], ["Ga", 0.6701, 0.8279, 0.59], ["Ga", 0.5005, 0.9968, 0.5913], ["Ga", 0.6731, 0.3382, 0.589], ["Ga", 0.8359, 0.6646, 0.5927], ["Ga", 0.8322, 0.1668, 0.5816], ["N", 0.1699, 0.672, 0.5768], ["N", 0.3367, 0.0008, 0.5767], ["N", 0.1678, 0.1691, 0.5762], ["N", 0.3362, 0.5013, 0.5772], ["N", 0.5049, 0.8343, 0.5768], ["N", 0.5042, 0.3358, 0.5764], ["N", 0.6715, 0.6639, 0.5762], ["N", 0.833, 0.9998, 0.5757], ["N", 0.6646, 0.1657, 0.5758], ["N", 0.8399, 0.5027, 0.5764], ["N", 0.9986, 0.8356, 0.5778], ["N", 0.0023, 0.3352, 0.5773], ["Ga", 0.1674, 0.668, 0.5359], ["Ga", 0.3334, 0.9994, 0.5358], ["Ga", 0.1666, 0.1671, 0.5355], ["Ga", 0.3344, 0.5005, 0.5361], ["Ga", 0.5006, 0.8335, 0.5359], ["Ga", 0.5004, 0.3343, 0.5355], ["Ga", 0.6675, 0.6655, 0.5358], ["Ga", 0.8332, 0.9976, 0.5345], ["Ga", 0.6638, 0.1662, 0.5345], ["Ga", 0.8347, 0.5014, 0.5358], ["Ga", 0.9994, 0.8328, 0.5364], ["Ga", 0.0028, 0.3362, 0.535], ["N", 0.0, 0.5, 0.522], ["N", 0.1667, 0.8333, 0.522], ["N", 0.0, 0.0, 0.522], ["N", 0.1667, 0.3333, 0.522], ["N", 0.3333, 0.6667, 0.522], ["N", 0.3333, 0.1667, 0.522], ["N", 0.5, 0.5, 0.522], ["N", 0.6667, 0.8333, 0.522], ["N", 0.5, 0.0, 0.522], ["N", 0.6667, 0.3333, 0.522], ["N", 0.8333, 0.6667, 0.522], ["N", 0.8333, 0.1667, 0.522], ["Ga", 0.0, 0.5, 0.4809], ["Ga", 0.1667, 0.8333, 0.4809], ["Ga", 0.0, 0.0, 0.4809], ["Ga", 0.1667, 0.3333, 0.4809], ["Ga", 0.3333, 0.6667, 0.4809], ["Ga", 0.3333, 0.1667, 0.4809], ["Ga", 0.5, 0.5, 0.4809], ["Ga", 0.6667, 0.8333, 0.4809], ["Ga", 0.5, 0.0, 0.4809], ["Ga", 0.6667, 0.3333, 0.4809], ["Ga", 0.8333, 0.6667, 0.4809], ["Ga", 0.8333, 0.1667, 0.4809], ["N", 0.1667, 0.6667, 0.4674], ["N", 0.3333, 1.0, 0.4674], ["N", 0.1667, 0.1667, 0.4674], ["N", 0.3333, 0.5, 0.4674], ["N", 0.5, 0.8333, 0.4674], ["N", 0.5, 0.3333, 0.4674], ["N", 0.6667, 0.6667, 0.4674], ["N", 0.8333, 1.0, 0.4674], ["N", 0.6667, 0.1667, 0.4674], ["N", 0.8333, 0.5, 0.4674], ["N", 0.0, 0.8333, 0.4674], ["N", 1.0, 0.3333, 0.4674], ["Ga", 0.1667, 0.6667, 0.4263], ["Ga", 0.3333, 1.0, 0.4263], ["Ga", 0.1667, 0.1667, 0.4263], ["Ga", 0.3333, 0.5, 0.4263], ["Ga", 0.5, 0.8333, 0.4263], ["Ga", 0.5, 0.3333, 0.4263], ["Ga", 0.6667, 0.6667, 0.4263], ["Ga", 0.8333, 1.0, 0.4263], ["Ga", 0.6667, 0.1667, 0.4263], ["Ga", 0.8333, 0.5, 0.4263], ["Ga", 0.0, 0.8333, 0.4263], ["Ga", 1.0, 0.3333, 0.4263], ["N", 0.0, 0.5, 0.4128], ["N", 0.1667, 0.8333, 0.4128], ["N", 0.0, 0.0, 0.4128], ["N", 0.1667, 0.3333, 0.4128], ["N", 0.3333, 0.6667, 0.4128], ["N", 0.3333, 0.1667, 0.4128], ["N", 0.5, 0.5, 0.4128], ["N", 0.6667, 0.8333, 0.4128], ["N", 0.5, 0.0, 0.4128], ["N", 0.6667, 0.3333, 0.4128], ["N", 0.8333, 0.6667, 0.4128], ["N", 0.8333, 0.1667, 0.4128], ["Ga", 0.0, 0.5, 0.3716], ["Ga", 0.1667, 0.8333, 0.3716], ["Ga", 0.0, 0.0, 0.3716], ["Ga", 0.1667, 0.3333, 0.3716], ["Ga", 0.3333, 0.6667, 0.3716], ["Ga", 0.3333, 0.1667, 0.3716], ["Ga", 0.5, 0.5, 0.3716], ["Ga", 0.6667, 0.8333, 0.3716], ["Ga", 0.5, 0.0, 0.3716], ["Ga", 0.6667, 0.3333, 0.3716], ["Ga", 0.8333, 0.6667, 0.3716], ["Ga", 0.8333, 0.1667, 0.3716], ["N", 0.1667, 0.6667, 0.3582], ["N", 0.3333, 1.0, 0.3582], ["N", 0.1667, 0.1667, 0.3582], ["N", 0.3333, 0.5, 0.3582], ["N", 0.5, 0.8333, 0.3582], ["N", 0.5, 0.3333, 0.3582], ["N", 0.6667, 0.6667, 0.3582], ["N", 0.8333, 1.0, 0.3582], ["N", 0.6667, 0.1667, 0.3582], ["N", 0.8333, 0.5, 0.3582], ["N", 0.0, 0.8333, 0.3582], ["N", 1.0, 0.3333, 0.3582], ["H", 0.3333, 1.0, 0.3367], ["H", 0.1667, 0.1667, 0.3367], ["H", 0.3333, 0.5, 0.3367], ["H", 0.5, 0.8333, 0.3367], ["H", 0.6667, 0.6667, 0.3367], ["H", 0.6667, 0.1667, 0.3367], ["H", 0.8333, 0.5, 0.3367], ["H", 0.0, 0.8333, 0.3367], ["H", 1.0, 0.3333, 0.3367], ["Ga", 0.9975, 0.5011, 0.999], ["Ga", 0.1642, 0.8322, 0.0013], ["Ga", 0.9977, 0.0014, 0.9993], ["Ga", 0.1657, 0.3315, 0.9998], ["Ga", 0.3347, 0.6613, 0.003], ["Ga", 0.3294, 0.1638, 0.9999], ["Ga", 0.498, 0.501, 0.9997], ["Ga", 0.6622, 0.8318, 0.9992], ["Ga", 0.4956, 0.9952, 0.9999], ["Ga", 0.6657, 0.3337, 0.9994], ["Ga", 0.832, 0.6658, 0.9996], ["Ga", 0.8316, 0.1672, 0.9989], ["N", 0.1651, 0.6646, 0.0137], ["N", 0.3317, 0.9991, 0.0138], ["N", 0.1632, 0.1648, 0.0137], ["N", 0.331, 0.493, 0.0149], ["N", 0.4996, 0.833, 0.0146], ["N", 0.4987, 0.3329, 0.0128], ["N", 0.6655, 0.6664, 0.0133], ["N", 0.8309, 0.0003, 0.0128], ["N", 0.6638, 0.1654, 0.0126], ["N", 0.8309, 0.4994, 0.0134], ["N", 0.9971, 0.8341, 0.0132], ["N", 0.9985, 0.3334, 0.0126], ["Ga", 0.166, 0.666, 0.0547], ["Ga", 0.3336, 0.0002, 0.0546], ["Ga", 0.1662, 0.1664, 0.0544], ["Ga", 0.3332, 0.4983, 0.0552], ["Ga", 0.5009, 0.834, 0.0549], ["Ga", 0.5001, 0.3335, 0.054], ["Ga", 0.6666, 0.6668, 0.0542], ["Ga", 0.8331, 0.0001, 0.054], ["Ga", 0.6665, 0.1666, 0.054], ["Ga", 0.8331, 0.4999, 0.0543], ["Ga", 0.9993, 0.8337, 0.0544], ["Ga", 0.9999, 0.3334, 0.0539], ["N", 0.0, 0.5, 0.0681], ["N", 0.1667, 0.8333, 0.0681], ["N", 0.0, 0.0, 0.0681], ["N", 0.1667, 0.3333, 0.0681], ["N", 0.3333, 0.6667, 0.0681], ["N", 0.3333, 0.1667, 0.0681], ["N", 0.5, 0.5, 0.0681], ["N", 0.6667, 0.8333, 0.0681], ["N", 0.5, 0.0, 0.0681], ["N", 0.6667, 0.3333, 0.0681], ["N", 0.8333, 0.6667, 0.0681], ["N", 0.8333, 0.1667, 0.0681], ["Ga", 0.0, 0.5, 0.1093], ["Ga", 0.1667, 0.8333, 0.1093], ["Ga", 0.0, 0.0, 0.1093], ["Ga", 0.1667, 0.3333, 0.1093], ["Ga", 0.3333, 0.6667, 0.1093], ["Ga", 0.3333, 0.1667, 0.1093], ["Ga", 0.5, 0.5, 0.1093], ["Ga", 0.6667, 0.8333, 0.1093], ["Ga", 0.5, 0.0, 0.1093], ["Ga", 0.6667, 0.3333, 0.1093], ["Ga", 0.8333, 0.6667, 0.1093], ["Ga", 0.8333, 0.1667, 0.1093], ["N", 0.1667, 0.6667, 0.1227], ["N", 0.3333, 1.0, 0.1227], ["N", 0.1667, 0.1667, 0.1227], ["N", 0.3333, 0.5, 0.1227], ["N", 0.5, 0.8333, 0.1227], ["N", 0.5, 0.3333, 0.1227], ["N", 0.6667, 0.6667, 0.1227], ["N", 0.8333, 1.0, 0.1227], ["N", 0.6667, 0.1667, 0.1227], ["N", 0.8333, 0.5, 0.1227], ["N", 0.0, 0.8333, 0.1227], ["N", 1.0, 0.3333, 0.1227], ["Ga", 0.1667, 0.6667, 0.1639], ["Ga", 0.3333, 1.0, 0.1639], ["Ga", 0.1667, 0.1667, 0.1639], ["Ga", 0.3333, 0.5, 0.1639], ["Ga", 0.5, 0.8333, 0.1639], ["Ga", 0.5, 0.3333, 0.1639], ["Ga", 0.6667, 0.6667, 0.1639], ["Ga", 0.8333, 1.0, 0.1639], ["Ga", 0.6667, 0.1667, 0.1639], ["Ga", 0.8333, 0.5, 0.1639], ["Ga", 0.0, 0.8333, 0.1639], ["Ga", 1.0, 0.3333, 0.1639], ["N", 0.0, 0.5, 0.1773], ["N", 0.1667, 0.8333, 0.1773], ["N", 0.0, 0.0, 0.1773], ["N", 0.1667, 0.3333, 0.1773], ["N", 0.3333, 0.6667, 0.1773], ["N", 0.3333, 0.1667, 0.1773], ["N", 0.5, 0.5, 0.1773], ["N", 0.6667, 0.8333, 0.1773], ["N", 0.5, 0.0, 0.1773], ["N", 0.6667, 0.3333, 0.1773], ["N", 0.8333, 0.6667, 0.1773], ["N", 0.8333, 0.1667, 0.1773], ["Ga", 0.0, 0.5, 0.2185], ["Ga", 0.1667, 0.8333, 0.2185], ["Ga", 0.0, 0.0, 0.2185], ["Ga", 0.1667, 0.3333, 0.2185], ["Ga", 0.3333, 0.6667, 0.2185], ["Ga", 0.3333, 0.1667, 0.2185], ["Ga", 0.5, 0.5, 0.2185], ["Ga", 0.6667, 0.8333, 0.2185], ["Ga", 0.5, 0.0, 0.2185], ["Ga", 0.6667, 0.3333, 0.2185], ["Ga", 0.8333, 0.6667, 0.2185], ["Ga", 0.8333, 0.1667, 0.2185], ["N", 0.1667, 0.6667, 0.232], ["N", 0.3333, 1.0, 0.232], ["N", 0.1667, 0.1667, 0.232], ["N", 0.3333, 0.5, 0.232], ["N", 0.5, 0.8333, 0.232], ["N", 0.5, 0.3333, 0.232], ["N", 0.6667, 0.6667, 0.232], ["N", 0.8333, 1.0, 0.232], ["N", 0.6667, 0.1667, 0.232], ["N", 0.8333, 0.5, 0.232], ["N", 0.0, 0.8333, 0.232], ["N", 1.0, 0.3333, 0.232], ["H", 0.3333, 1.0, 0.2534], ["H", 0.1667, 0.1667, 0.2534], ["H", 0.3333, 0.5, 0.2534], ["H", 0.5, 0.8333, 0.2534], ["H", 0.6667, 0.6667, 0.2534], ["H", 0.6667, 0.1667, 0.2534], ["H", 0.8333, 0.5, 0.2534], ["H", 0.0, 0.8333, 0.2534], ["H", 1.0, 0.3333, 0.2534], ["Mg", 0.1369, 0.6488, 0.8908], ["Sm", 0.7941, 0.5934, 0.8036], ["O", 0.8155, 0.8135, 0.9161], ["Sm", 0.4167, 0.7298, 0.7085], ["O", 0.6875, 0.4946, 0.7643], ["O", 0.3347, 0.2103, 0.8588], ["O", 0.2731, 0.4846, 0.6983], ["O", 0.1926, 0.9313, 0.8403], ["Sm", 0.1624, 0.0233, 0.6516], ["Sm", 0.3187, 0.0351, 0.8846], ["O", 0.3342, 0.11, 0.6827], ["O", 0.4191, 0.2131, 0.7366], ["O", 0.5617, 0.6672, 0.875], ["O", 0.3354, 0.6791, 0.6288], ["O", 0.9884, 0.5876, 0.8069], ["O", 0.8465, 0.8056, 0.7967], ["Mg", 0.8137, 0.1844, 0.8829], ["O", 0.0252, 0.5213, 0.6296], ["O", 0.5101, 0.5091, 0.6299], ["O", 0.6956, 0.5404, 0.8448], ["Mg", 0.6574, 0.039, 0.8263], ["O", 0.1536, 0.0383, 0.908], ["O", 0.2657, 0.8965, 0.7377], ["Sm", 0.828, 0.5044, 0.9304], ["Sm", 0.6332, 0.1454, 0.935], ["O", 0.4997, 0.183, 0.9071], ["O", 0.3967, 0.3099, 0.8], ["O", 0.9799, 0.6805, 0.9019], ["O", 0.5187, 0.9686, 0.7135], ["O", 0.6676, 0.0095, 0.9016], ["Sm", 0.4789, 0.3289, 0.9371], ["O", 0.7034, 0.2512, 0.7473], ["Sm", 0.7947, 0.7222, 0.8758], ["O", 0.3364, 0.1688, 0.6269], ["Sm", 0.8428, 0.2129, 0.7694], ["Mg", 0.0121, 0.0788, 0.7216], ["O", 0.2002, 0.559, 0.918], ["O", 0.9407, 0.34, 0.6834], ["O", 0.5436, 0.7739, 0.7476], ["O", 0.282, 0.7241, 0.7848], ["O", 0.1715, 0.2137, 0.7458], ["Mg", 0.0975, 0.4883, 0.7034], ["O", 0.6875, 0.0087, 0.7874], ["O", 0.5261, 0.4631, 0.6923], ["O", 0.8279, 0.1693, 0.9594], ["O", 0.7626, 0.057, 0.6669], ["Sm", 0.2498, 0.7807, 0.8267], ["O", 0.4831, 0.9764, 0.961], ["Mg", 0.3122, 0.1218, 0.8214], ["O", 0.1863, 0.6881, 0.6866], ["Sm", 0.008, 0.4094, 0.8329], ["O", 0.9793, 0.4961, 0.9606], ["O", 0.1678, 0.3459, 0.6299], ["O", 0.3198, 0.8356, 0.8971], ["Sm", 0.2026, 0.0347, 0.7593], ["Sm", 0.4931, 0.4386, 0.8731], ["O", 0.8454, 0.6044, 0.6922], ["O", 0.4801, 0.8994, 0.8409], ["Sm", 0.3066, 0.7813, 0.9433], ["Sm", 0.0189, 0.3599, 0.9342], ["Sm", 0.4491, 0.9044, 0.7655], ["O", 0.1685, 0.3311, 0.9603], ["O", 0.8497, 0.0775, 0.7376], ["Sm", 0.5029, 0.8217, 0.8805], ["Sm", 0.7349, 0.1484, 0.7036], ["O", 0.834, 0.6673, 0.9605], ["O", 0.6892, 0.8172, 0.6274], ["O", 0.0023, 0.0136, 0.9596], ["O", 0.8275, 0.6346, 0.631], ["O", 0.0028, 0.0397, 0.6283], ["O", 0.5169, 0.0027, 0.63], ["O", 0.0431, 0.3766, 0.7872], ["O", 0.6595, 0.283, 0.686], ["Sm", 0.9807, 0.1958, 0.6551], ["O", 0.3189, 0.1673, 0.9618], ["Mg", 0.1716, 0.172, 0.9403], ["Sm", 0.3147, 0.2986, 0.7067], ["O", 0.3303, 0.3585, 0.9105], ["Mg", 0.4036, 0.0535, 0.7134], ["Mg", 0.0943, 0.5717, 0.7749], ["O", 0.8039, 0.2122, 0.8419], ["Sm", 0.3441, 0.5178, 0.652], ["O", 0.5003, 0.5119, 0.9605], ["Mg", 0.6708, 0.6694, 0.9429], ["Sm", 0.6805, 0.6575, 0.6571], ["Sm", 0.5107, 0.1765, 0.6503], ["Mg", 0.0072, 0.9193, 0.8227], ["O", 0.6679, 0.8297, 0.9608], ["O", 0.0039, 0.9056, 0.735], ["O", 0.5271, 0.7294, 0.6738], ["Sm", 0.0182, 0.8469, 0.9347], ["O", 0.0999, 0.1477, 0.6851], ["Sm", 0.5365, 0.2756, 0.7747], ["O", 0.3514, 0.6489, 0.9655], ["O", 0.1322, 0.0746, 0.7996], ["Sm", 0.8185, 0.9925, 0.9342], ["Sm", 0.7533, 0.87, 0.7628], ["Mg", 0.1838, 0.6981, 0.6449], ["Sm", 0.1964, 0.2934, 0.7943], ["O", 0.9312, 0.9361, 0.8576], ["O", 0.1599, 0.6012, 0.8534], ["Sm", 0.8495, 0.4631, 0.6565], ["O", 0.1657, 0.85, 0.63], ["O", 0.6599, 0.331, 0.9597], ["Sm", 0.0999, 0.1474, 0.8719], ["O", 0.829, 0.3266, 0.9094], ["O", 0.4022, 0.0532, 0.7906], ["O", 0.123, 0.2972, 0.8374], ["O", 0.1596, 0.8239, 0.9625], ["O", 0.6893, 0.3287, 0.627], ["Mg", 0.3262, 0.4985, 0.9402], ["Sm", 0.6764, 0.4396, 0.7172], ["Sm", 0.0576, 0.7369, 0.7164], ["O", 0.0391, 0.5569, 0.7364], ["O", 0.6482, 0.513, 0.9094], ["O", 0.9748, 0.1793, 0.9034], ["Mg", 0.6006, 0.9002, 0.6487]]}, "structure_after_r2scan": {"lattice_angstrom": [[9.567, 5.524, 0.0], [-9.567, 5.524, 0.0], [0.0, 0.0, 47.545]], "sites_fractional": [["Ga", 0.0048, 0.5048, 0.5902], ["Ga", 0.168, 0.8393, 0.5898], ["Ga", 0.9994, 0.0045, 0.5898], ["Ga", 0.1704, 0.3346, 0.5914], ["Ga", 0.3368, 0.6711, 0.5901], ["Ga", 0.3352, 0.1705, 0.5887], ["Ga", 0.5056, 0.5042, 0.5902], ["Ga", 0.6694, 0.8322, 0.5897], ["Ga", 0.4985, 0.9982, 0.5909], ["Ga", 0.6737, 0.3403, 0.5892], ["Ga", 0.8375, 0.6677, 0.5918], ["Ga", 0.8319, 0.1674, 0.5808], ["N", 0.1701, 0.6719, 0.5765], ["N", 0.3364, 0.0031, 0.5762], ["N", 0.1679, 0.1699, 0.5761], ["N", 0.3355, 0.5021, 0.5772], ["N", 0.5037, 0.8359, 0.5765], ["N", 0.5046, 0.337, 0.5766], ["N", 0.6721, 0.6678, 0.5762], ["N", 0.8332, 0.001, 0.5752], ["N", 0.6645, 0.1675, 0.576], ["N", 0.8395, 0.5039, 0.5761], ["N", 0.9998, 0.8372, 0.577], ["N", 0.0026, 0.3352, 0.5768], ["Ga", 0.1676, 0.668, 0.5357], ["Ga", 0.3334, 1.0, 0.5356], ["Ga", 0.1669, 0.1673, 0.5355], ["Ga", 0.3341, 0.5006, 0.5361], ["Ga", 0.5003, 0.8335, 0.5358], ["Ga", 0.5004, 0.3343, 0.5356], ["Ga", 0.6677, 0.6663, 0.5357], ["Ga", 0.8333, 0.9976, 0.5342], ["Ga", 0.6634, 0.1664, 0.5346], ["Ga", 0.8344, 0.5014, 0.5356], ["Ga", 0.9995, 0.833, 0.536], ["Ga", 0.0032, 0.3363, 0.5349], ["N", 0.0, 0.5, 0.522], ["N", 0.1667, 0.8333, 0.522], ["N", 0.0, 0.0, 0.522], ["N", 0.1667, 0.3333, 0.522], ["N", 0.3333, 0.6667, 0.522], ["N", 0.3333, 0.1667, 0.522], ["N", 0.5, 0.5, 0.522], ["N", 0.6667, 0.8333, 0.522], ["N", 0.5, 0.0, 0.522], ["N", 0.6667, 0.3333, 0.522], ["N", 0.8333, 0.6667, 0.522], ["N", 0.8333, 0.1667, 0.522], ["Ga", 0.0, 0.5, 0.4809], ["Ga", 0.1667, 0.8333, 0.4809], ["Ga", 0.0, 0.0, 0.4809], ["Ga", 0.1667, 0.3333, 0.4809], ["Ga", 0.3333, 0.6667, 0.4809], ["Ga", 0.3333, 0.1667, 0.4809], ["Ga", 0.5, 0.5, 0.4809], ["Ga", 0.6667, 0.8333, 0.4809], ["Ga", 0.5, 0.0, 0.4809], ["Ga", 0.6667, 0.3333, 0.4809], ["Ga", 0.8333, 0.6667, 0.4809], ["Ga", 0.8333, 0.1667, 0.4809], ["N", 0.1667, 0.6667, 0.4674], ["N", 0.3333, 1.0, 0.4674], ["N", 0.1667, 0.1667, 0.4674], ["N", 0.3333, 0.5, 0.4674], ["N", 0.5, 0.8333, 0.4674], ["N", 0.5, 0.3333, 0.4674], ["N", 0.6667, 0.6667, 0.4674], ["N", 0.8333, 1.0, 0.4674], ["N", 0.6667, 0.1667, 0.4674], ["N", 0.8333, 0.5, 0.4674], ["N", 0.0, 0.8333, 0.4674], ["N", 1.0, 0.3333, 0.4674], ["Ga", 0.1667, 0.6667, 0.4263], ["Ga", 0.3333, 1.0, 0.4263], ["Ga", 0.1667, 0.1667, 0.4263], ["Ga", 0.3333, 0.5, 0.4263], ["Ga", 0.5, 0.8333, 0.4263], ["Ga", 0.5, 0.3333, 0.4263], ["Ga", 0.6667, 0.6667, 0.4263], ["Ga", 0.8333, 1.0, 0.4263], ["Ga", 0.6667, 0.1667, 0.4263], ["Ga", 0.8333, 0.5, 0.4263], ["Ga", 0.0, 0.8333, 0.4263], ["Ga", 1.0, 0.3333, 0.4263], ["N", 0.0, 0.5, 0.4128], ["N", 0.1667, 0.8333, 0.4128], ["N", 0.0, 0.0, 0.4128], ["N", 0.1667, 0.3333, 0.4128], ["N", 0.3333, 0.6667, 0.4128], ["N", 0.3333, 0.1667, 0.4128], ["N", 0.5, 0.5, 0.4128], ["N", 0.6667, 0.8333, 0.4128], ["N", 0.5, 0.0, 0.4128], ["N", 0.6667, 0.3333, 0.4128], ["N", 0.8333, 0.6667, 0.4128], ["N", 0.8333, 0.1667, 0.4128], ["Ga", 0.0, 0.5, 0.3716], ["Ga", 0.1667, 0.8333, 0.3716], ["Ga", 0.0, 0.0, 0.3716], ["Ga", 0.1667, 0.3333, 0.3716], ["Ga", 0.3333, 0.6667, 0.3716], ["Ga", 0.3333, 0.1667, 0.3716], ["Ga", 0.5, 0.5, 0.3716], ["Ga", 0.6667, 0.8333, 0.3716], ["Ga", 0.5, 0.0, 0.3716], ["Ga", 0.6667, 0.3333, 0.3716], ["Ga", 0.8333, 0.6667, 0.3716], ["Ga", 0.8333, 0.1667, 0.3716], ["N", 0.1667, 0.6667, 0.3582], ["N", 0.3333, 1.0, 0.3582], ["N", 0.1667, 0.1667, 0.3582], ["N", 0.3333, 0.5, 0.3582], ["N", 0.5, 0.8333, 0.3582], ["N", 0.5, 0.3333, 0.3582], ["N", 0.6667, 0.6667, 0.3582], ["N", 0.8333, 1.0, 0.3582], ["N", 0.6667, 0.1667, 0.3582], ["N", 0.8333, 0.5, 0.3582], ["N", 0.0, 0.8333, 0.3582], ["N", 1.0, 0.3333, 0.3582], ["H", 0.3333, 1.0, 0.3367], ["H", 0.1667, 0.1667, 0.3367], ["H", 0.3333, 0.5, 0.3367], ["H", 0.5, 0.8333, 0.3367], ["H", 0.6667, 0.6667, 0.3367], ["H", 0.6667, 0.1667, 0.3367], ["H", 0.8333, 0.5, 0.3367], ["H", 0.0, 0.8333, 0.3367], ["H", 1.0, 0.3333, 0.3367], ["Ga", 0.9947, 0.5022, 0.9991], ["Ga", 0.1641, 0.8329, 0.003], ["Ga", 0.9947, 0.0018, 0.0002], ["Ga", 0.1633, 0.3319, 0.0015], ["Ga", 0.331, 0.659, 0.0044], ["Ga", 0.3274, 0.1631, 0.0], ["Ga", 0.4953, 0.5003, 0.9996], ["Ga", 0.6589, 0.832, 0.9992], ["Ga", 0.4965, 0.9985, 0.0013], ["Ga", 0.6631, 0.3337, 0.9984], ["Ga", 0.8288, 0.6651, 0.0002], ["Ga", 0.8301, 0.1681, 0.9989], ["N", 0.1624, 0.6638, 0.0145], ["N", 0.3314, 0.0005, 0.0145], ["N", 0.1616, 0.164, 0.0141], ["N", 0.3306, 0.4923, 0.0157], ["N", 0.4968, 0.8326, 0.0147], ["N", 0.4969, 0.3328, 0.0125], ["N", 0.6625, 0.6665, 0.0132], ["N", 0.8275, 0.0002, 0.0129], ["N", 0.6641, 0.1682, 0.0128], ["N", 0.8276, 0.4985, 0.0133], ["N", 0.995, 0.8341, 0.0134], ["N", 0.9959, 0.3347, 0.013], ["Ga", 0.1652, 0.6655, 0.0551], ["Ga", 0.3337, 0.0008, 0.055], ["Ga", 0.1662, 0.1662, 0.0547], ["Ga", 0.3334, 0.4981, 0.0557], ["Ga", 0.5007, 0.834, 0.0551], ["Ga", 0.5, 0.3335, 0.0538], ["Ga", 0.6659, 0.6667, 0.0542], ["Ga", 0.8323, 0.0001, 0.0541], ["Ga", 0.667, 0.1677, 0.0541], ["Ga", 0.8324, 0.4995, 0.0542], ["Ga", 0.9987, 0.8336, 0.0546], ["Ga", 0.9992, 0.3336, 0.0542], ["N", 0.0, 0.5, 0.0681], ["N", 0.1667, 0.8333, 0.0681], ["N", 0.0, 0.0, 0.0681], ["N", 0.1667, 0.3333, 0.0681], ["N", 0.3333, 0.6667, 0.0681], ["N", 0.3333, 0.1667, 0.0681], ["N", 0.5, 0.5, 0.0681], ["N", 0.6667, 0.8333, 0.0681], ["N", 0.5, 0.0, 0.0681], ["N", 0.6667, 0.3333, 0.0681], ["N", 0.8333, 0.6667, 0.0681], ["N", 0.8333, 0.1667, 0.0681], ["Ga", 0.0, 0.5, 0.1093], ["Ga", 0.1667, 0.8333, 0.1093], ["Ga", 0.0, 0.0, 0.1093], ["Ga", 0.1667, 0.3333, 0.1093], ["Ga", 0.3333, 0.6667, 0.1093], ["Ga", 0.3333, 0.1667, 0.1093], ["Ga", 0.5, 0.5, 0.1093], ["Ga", 0.6667, 0.8333, 0.1093], ["Ga", 0.5, 0.0, 0.1093], ["Ga", 0.6667, 0.3333, 0.1093], ["Ga", 0.8333, 0.6667, 0.1093], ["Ga", 0.8333, 0.1667, 0.1093], ["N", 0.1667, 0.6667, 0.1227], ["N", 0.3333, 1.0, 0.1227], ["N", 0.1667, 0.1667, 0.1227], ["N", 0.3333, 0.5, 0.1227], ["N", 0.5, 0.8333, 0.1227], ["N", 0.5, 0.3333, 0.1227], ["N", 0.6667, 0.6667, 0.1227], ["N", 0.8333, 1.0, 0.1227], ["N", 0.6667, 0.1667, 0.1227], ["N", 0.8333, 0.5, 0.1227], ["N", 0.0, 0.8333, 0.1227], ["N", 1.0, 0.3333, 0.1227], ["Ga", 0.1667, 0.6667, 0.1639], ["Ga", 0.3333, 1.0, 0.1639], ["Ga", 0.1667, 0.1667, 0.1639], ["Ga", 0.3333, 0.5, 0.1639], ["Ga", 0.5, 0.8333, 0.1639], ["Ga", 0.5, 0.3333, 0.1639], ["Ga", 0.6667, 0.6667, 0.1639], ["Ga", 0.8333, 1.0, 0.1639], ["Ga", 0.6667, 0.1667, 0.1639], ["Ga", 0.8333, 0.5, 0.1639], ["Ga", 0.0, 0.8333, 0.1639], ["Ga", 1.0, 0.3333, 0.1639], ["N", 0.0, 0.5, 0.1773], ["N", 0.1667, 0.8333, 0.1773], ["N", 0.0, 0.0, 0.1773], ["N", 0.1667, 0.3333, 0.1773], ["N", 0.3333, 0.6667, 0.1773], ["N", 0.3333, 0.1667, 0.1773], ["N", 0.5, 0.5, 0.1773], ["N", 0.6667, 0.8333, 0.1773], ["N", 0.5, 0.0, 0.1773], ["N", 0.6667, 0.3333, 0.1773], ["N", 0.8333, 0.6667, 0.1773], ["N", 0.8333, 0.1667, 0.1773], ["Ga", 0.0, 0.5, 0.2185], ["Ga", 0.1667, 0.8333, 0.2185], ["Ga", 0.0, 0.0, 0.2185], ["Ga", 0.1667, 0.3333, 0.2185], ["Ga", 0.3333, 0.6667, 0.2185], ["Ga", 0.3333, 0.1667, 0.2185], ["Ga", 0.5, 0.5, 0.2185], ["Ga", 0.6667, 0.8333, 0.2185], ["Ga", 0.5, 0.0, 0.2185], ["Ga", 0.6667, 0.3333, 0.2185], ["Ga", 0.8333, 0.6667, 0.2185], ["Ga", 0.8333, 0.1667, 0.2185], ["N", 0.1667, 0.6667, 0.232], ["N", 0.3333, 1.0, 0.232], ["N", 0.1667, 0.1667, 0.232], ["N", 0.3333, 0.5, 0.232], ["N", 0.5, 0.8333, 0.232], ["N", 0.5, 0.3333, 0.232], ["N", 0.6667, 0.6667, 0.232], ["N", 0.8333, 1.0, 0.232], ["N", 0.6667, 0.1667, 0.232], ["N", 0.8333, 0.5, 0.232], ["N", 0.0, 0.8333, 0.232], ["N", 1.0, 0.3333, 0.232], ["H", 0.3333, 1.0, 0.2534], ["H", 0.1667, 0.1667, 0.2534], ["H", 0.3333, 0.5, 0.2534], ["H", 0.5, 0.8333, 0.2534], ["H", 0.6667, 0.6667, 0.2534], ["H", 0.6667, 0.1667, 0.2534], ["H", 0.8333, 0.5, 0.2534], ["H", 0.0, 0.8333, 0.2534], ["H", 1.0, 0.3333, 0.2534], ["Mg", 0.1507, 0.6657, 0.891], ["Sm", 0.8371, 0.6097, 0.8011], ["O", 0.8042, 0.7998, 0.9159], ["Sm", 0.4065, 0.7363, 0.7121], ["O", 0.6969, 0.5221, 0.7631], ["O", 0.342, 0.2181, 0.8602], ["O", 0.2634, 0.493, 0.7019], ["O", 0.1844, 0.9436, 0.8395], ["Sm", 0.1541, 0.0148, 0.6519], ["Sm", 0.303, 0.0253, 0.8846], ["O", 0.3297, 0.1189, 0.6845], ["O", 0.4367, 0.2472, 0.7374], ["O", 0.5744, 0.6647, 0.8645], ["O", 0.3382, 0.683, 0.6288], ["O", 0.0405, 0.6189, 0.8065], ["O", 0.9023, 0.8289, 0.7966], ["Mg", 0.8116, 0.1831, 0.88], ["O", 0.0242, 0.5132, 0.6284], ["O", 0.5147, 0.5186, 0.6286], ["O", 0.7459, 0.5463, 0.8428], ["Mg", 0.7017, 0.009, 0.8319], ["O", 0.1406, 0.0397, 0.9085], ["O", 0.2345, 0.9099, 0.7343], ["Sm", 0.8224, 0.5076, 0.9274], ["Sm", 0.6297, 0.1429, 0.9328], ["O", 0.4977, 0.1832, 0.9041], ["O", 0.4462, 0.3472, 0.8101], ["O", 0.9902, 0.6913, 0.8996], ["O", 0.5114, 0.9839, 0.7205], ["O", 0.6591, 0.9991, 0.8955], ["Sm", 0.4655, 0.3252, 0.9336], ["O", 0.6998, 0.2183, 0.7609], ["Sm", 0.8098, 0.744, 0.8729], ["O", 0.3322, 0.17, 0.6272], ["Sm", 0.8684, 0.2003, 0.7794], ["Mg", 0.9982, 0.0779, 0.722], ["O", 0.2099, 0.565, 0.9161], ["O", 0.9361, 0.3386, 0.685], ["O", 0.5536, 0.7727, 0.7465], ["O", 0.3084, 0.7435, 0.7781], ["O", 0.1614, 0.2068, 0.7467], ["Mg", 0.0866, 0.4902, 0.7041], ["O", 0.7149, 0.9781, 0.7921], ["O", 0.5001, 0.4679, 0.6868], ["O", 0.8277, 0.1721, 0.9596], ["O", 0.7366, 0.0603, 0.6696], ["Sm", 0.2647, 0.8101, 0.8208], ["O", 0.4901, 0.9851, 0.9627], ["Mg", 0.3199, 0.1377, 0.8231], ["O", 0.1367, 0.6686, 0.683], ["Sm", 0.0374, 0.4439, 0.8356], ["O", 0.9759, 0.5041, 0.9606], ["O", 0.1646, 0.3401, 0.63], ["O", 0.3243, 0.8442, 0.899], ["Sm", 0.1715, 0.0222, 0.7639], ["Sm", 0.5299, 0.4409, 0.8622], ["O", 0.8239, 0.6271, 0.6909], ["O", 0.4964, 0.9062, 0.8361], ["Sm", 0.3172, 0.7879, 0.945], ["Sm", 0.0196, 0.3643, 0.9343], ["Sm", 0.5068, 0.9382, 0.7689], ["O", 0.1629, 0.3288, 0.9628], ["O", 0.8441, 0.0752, 0.7403], ["Sm", 0.472, 0.7888, 0.8752], ["Sm", 0.7378, 0.1623, 0.7088], ["O", 0.8249, 0.6654, 0.9613], ["O", 0.6869, 0.8374, 0.6273], ["O", 0.9931, 0.0121, 0.9605], ["O", 0.837, 0.6499, 0.6301], ["O", 0.9936, 0.0322, 0.6276], ["O", 0.5089, 0.0062, 0.6294], ["O", 0.0734, 0.4003, 0.7897], ["O", 0.6627, 0.3024, 0.6895], ["Sm", 0.9601, 0.1903, 0.6536], ["O", 0.3123, 0.1588, 0.9618], ["Mg", 0.163, 0.1703, 0.9428], ["Sm", 0.2943, 0.2949, 0.7069], ["O", 0.2812, 0.3353, 0.9133], ["Mg", 0.3928, 0.0655, 0.7171], ["Mg", 0.1223, 0.583, 0.7727], ["O", 0.8338, 0.214, 0.8373], ["Sm", 0.343, 0.5147, 0.6535], ["O", 0.4943, 0.5099, 0.96], ["Mg", 0.6635, 0.6686, 0.944], ["Sm", 0.6849, 0.6764, 0.6565], ["Sm", 0.5122, 0.1842, 0.652], ["Mg", 0.0191, 0.9584, 0.8256], ["O", 0.6554, 0.8276, 0.9606], ["O", 0.9678, 0.8978, 0.7359], ["O", 0.518, 0.7398, 0.6754], ["Sm", 0.0177, 0.8461, 0.9367], ["O", 0.0789, 0.1404, 0.6853], ["Sm", 0.5508, 0.288, 0.7771], ["O", 0.3352, 0.6333, 0.9672], ["O", 0.1487, 0.1259, 0.8048], ["Sm", 0.8109, 0.9903, 0.9316], ["Sm", 0.7689, 0.8509, 0.7612], ["Mg", 0.1785, 0.6926, 0.6428], ["Sm", 0.2484, 0.3492, 0.7975], ["O", 0.9057, 0.9639, 0.8551], ["O", 0.2163, 0.6491, 0.854], ["Sm", 0.8575, 0.4805, 0.6579], ["O", 0.1665, 0.8474, 0.6285], ["O", 0.6527, 0.3305, 0.9586], ["Sm", 0.1357, 0.2039, 0.8761], ["O", 0.8265, 0.3292, 0.9056], ["O", 0.3827, 0.0565, 0.7909], ["O", 0.1834, 0.3656, 0.8403], ["O", 0.1624, 0.8244, 0.9645], ["O", 0.6938, 0.3386, 0.6275], ["Mg", 0.3181, 0.4924, 0.9415], ["Sm", 0.6485, 0.46, 0.7159], ["Sm", 0.0368, 0.7373, 0.7163], ["O", 0.0314, 0.5578, 0.7375], ["O", 0.6379, 0.5108, 0.9059], ["O", 0.9633, 0.1845, 0.9026], ["Mg", 0.5844, 0.9023, 0.6492]]}, "definitions": "The barrier for holes is the channel's valence edge less the insulator's, and that for electrons is the insulator's conduction edge less the channel's. By our own rule, the glass's valence edge passes over one filled level for every 20 anions, which in oxides usually puts it 0.2 to 0.7 eV under the highest, and with nitrogen can put it further. Its conduction edge passes over up to as many empty levels that are spread over fewer than ten atoms.", "run_times": ["r²SCAN and HSE06 on the channel's crystal in our DFT code (4 atoms): 11 s on 16 vCPUs (Intel Xeon).", "melt, quench and vibrations of the glass with PET-MAD, 6 runs (101 atoms): 1,497 to 2,161 s each on 4 vCPUs (AMD EPYC).", "r²SCAN relaxation of the glass in our DFT code, 6 runs (101 atoms): 133 to 347 s each on 16 vCPUs (Intel Xeon).", "levels of the glass in our DFT code, once with HSE06 and twice with dielectric-dependent PBE0, 6 runs (101 atoms): 343 to 809 s each on 16 vCPUs (Intel Xeon).", "melt and quench of the insulator on the channel with PET-MAD, 10 runs (285 atoms): 1,226 to 1,801 s each on 16 vCPUs (AMD EPYC, Intel Xeon).", "r²SCAN relaxation of the stack in our DFT code, 10 runs (375 atoms): 490 to 1,207 s each on 16 vCPUs (Intel Xeon)."]}